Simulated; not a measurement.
{"formula": "C24H24FeN6O2S2", "space_group": "P-1", "property": "orbital make-up of the electronic states", "method": {"name": "r²SCAN+rVV10, with Löwdin's projections of the states", "program": "our DFT code", "known_error": "In our tests on 61 crystals, our DFT code and VASP agreed within 0.05 eV on a centre and 1 point on a share nine times in ten, but another choice of orbitals often changes a share by 10 to 60% of itself, and typically moves a centre by 0.1 eV, or by 0.3 for an early metal's d and 0.7 for a metal's p."}, "notes": ["Our DFT code projects the states on free atoms' orbitals, made orthogonal by Löwdin's method, and our own script averages over energy, so counts and shares are approximate.", "A shell's centre is the mean energy of the middle 80% of its filled states, over all its element's atoms, and its marks are the means around their 10% and 90% points. Its count includes its share of the bonds, so a formally empty shell has one too.", "Energies are from the valence-band top, and states are counted down to −12 eV. A shell may have gaps between its marks, so its centre is a mean and needn't be a level. Weight in a distant band can pull a mark far out, and the centre too.", "The shares of the highest filled and the lowest empty state are means over any states that are degenerate with them. Those within 0.3 eV can differ, since a flatter band nearby can outweigh that state.", "The rest of the states lies in shells that aren't named, such as most elements' outer s, or in no orbital, as between the atoms. Most metals' empty p shells aren't projected on, so their neighbours' counts and shares take in part of that weight.", "The remaining notes are on the crystal's structure and ground state.", "Without a U, the gap in r²SCAN+rVV10 of a compound with moments on an open d shell can be several times too narrow.", "r²SCAN+rVV10 can choose the wrong magnetic order, or give one to a crystal that really has none."], "caution": "Some of these results are doubtful; see the notes after them.", "structure": {"cell": {"a": 7.671, "b": 8.907, "c": 9.193, "alpha": 100.9, "beta": 94.89, "gamma": 110.02}, "sites": [["N", "2i", 0.0824, 0.3819, 0.7696], ["N", "2i", 0.1752, 0.2334, 0.1633], ["N", "2i", 0.198, 0.0433, 0.8576], ["H", "2i", 0.0366, 0.7691, 0.1529], ["H", "2i", 0.0664, 0.1728, 0.3496], ["H", "2i", 0.0539, 0.2206, 0.5706], ["H", "2i", 0.1236, 0.5608, 0.9628], ["H", "2i", 0.299, 0.7919, 0.8546], ["H", "2i", 0.2958, 0.3154, -0.0119], ["H", "2i", 0.3279, 0.8276, 0.2402], ["H", "2i", 0.3573, 0.7336, 0.5943], ["H", "2i", 0.3372, 0.0323, 0.2602], ["H", "2i", 0.4022, 0.9347, 0.0983], ["H", "2i", 0.436, 0.6755, 0.4022], ["H", "2i", 0.4686, 0.6039, 0.1377], ["Fe", "1a", 0, 0, 0], ["C", "2i", 0.113, 0.3492, 0.6282], ["C", "2i", 0.1504, 0.538, 0.8483], ["C", "2i", 0.1571, 0.2724, 0.3079], ["C", "2i", 0.2137, 0.4701, 0.5575], ["C", "2i", 0.2505, 0.6669, 0.7885], ["C", "2i", 0.2384, 0.0392, 0.7361], ["C", "2i", 0.2444, 0.4302, 0.4008], ["C", "2i", 0.2823, 0.6325, 0.642], ["C", "2i", 0.2856, 0.3522, 0.1052], ["C", "2i", 0.3059, 0.9155, 0.1797], ["C", "2i", 0.3599, 0.5511, 0.3374], ["C", "2i", 0.3801, 0.5113, 0.1886], ["O", "2i", 0.1173, 0.8536, 0.1026], ["S", "2i", 0.2915, 0.0269, 0.5688]], "relaxed_in": "r²SCAN+rVV10", "starting_structure": "a measured one from the Crystallography Open Database"}, "values": {"filled_shells": {"N 2p": {"electrons_per_atom": 3.4, "centre_eV": -5.65, "lower_mark_eV": -8.8, "upper_mark_eV": -2.7}, "H 1s": {"electrons_per_atom": 0.6, "centre_eV": -7.44, "lower_mark_eV": -10.0, "upper_mark_eV": -4.6}, "Fe 3d": {"electrons_per_atom": 6.1, "centre_eV": -3.2, "lower_mark_eV": -6.4, "upper_mark_eV": -0.4}, "C 2p": {"electrons_per_atom": 2.5, "centre_eV": -6.62, "lower_mark_eV": -9.7, "upper_mark_eV": -3.5}, "O 2p": {"electrons_per_atom": 4.6, "centre_eV": -6.17, "lower_mark_eV": -9.6, "upper_mark_eV": -3.2}, "S 3p": {"electrons_per_atom": 4.3, "centre_eV": -3.57, "lower_mark_eV": -7.4, "upper_mark_eV": -2.0}}, "shares_within_0.3_eV_of_the_valence_band_top_percent": {"Fe 3d": 82, "C 2p": 11, "S 3p": 3, "N 2p": 1, "O 2p": 1, "the rest": 1}, "shares_within_0.3_eV_of_the_conduction_band_bottom_percent": {"C 2p": 66, "Fe 3d": 19, "N 2p": 10, "S 3p": 1, "the rest": 4}, "shares_of_the_highest_filled_state_percent": {"Fe 3d": 83, "C 2p": 10, "S 3p": 3, "N 2p": 1, "O 2p": 1, "the rest": 1}, "shares_of_the_lowest_empty_state_percent": {"C 2p": 83, "N 2p": 13, "the rest": 4}, "other_spins_edge_below_the_valence_band_top_eV": 1.39, "other_spins_edge_above_the_conduction_band_bottom_eV": 0.03, "top_and_bottom_have_opposite_spins": false}, "ground_state": {"method": "r²SCAN+rVV10", "program": "our DFT code", "energy_above_hull_meV_per_atom": 222, "magnetic_order": "ferromagnetic", "kind_of_order_is_decided_in_this_method": false}, "notes_on_the_results": {"notes": ["What a shell has below the lowest energy that is counted, as in the 2s bands of N, O and F, is left out, so its count can be short. That limit may run through a band here, so the marks and centres of H 1s may depend on it.", "The remaining notes are on the crystal's structure and ground state.", "Its volume ends 8% smaller and its cell's a ends 8% shorter than in the measured structure from which it began. The calculation leaves out thermal and zero-point expansion.", "The magnetic order is undecided, since the lowest states are too close to rank with confidence. The spins lie 7.7 Å or more apart and hardly couple, so they would be paramagnetic at all but the lowest temperatures."]}, "run_times": {"this_property": ["Our DFT code, r²SCAN+rVV10 single point with density of states, with its SCF unconverged (59 atoms, 4×4×4 k-mesh, 392-point k-mesh for the density of states, spin-polarised): 12 min on 16 vCPUs (Intel Xeon).", "Our DFT code, r²SCAN+rVV10 single point with density of states (59 atoms, 4×4×4 k-mesh, 392-point k-mesh for the density of states, spin-polarised): 13 min on 32 vCPUs (Intel Xeon).", "Together these used 10 vCPU-hours."]}}